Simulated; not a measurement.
{"material": "amorphous Ga₈Se₆₂S₃₀", "nominal_atomic_percent": {"Ga": 8.0, "S": 30.0, "Se": 62.0}, "how_its_cells_were_made": "A learned potential (a NEP) cooled 6 melts of about 100 atoms (starting temperature 1200 K) at 0.7 K/ps, under 0.3 GPa, and another, PET-MAD, annealed them. VASP, in r²SCAN+rVV10 without spin, then relaxed each glass's atoms and volume at 0 K. The melts were cooled under a load, which was chosen to bring six trial glasses near their measured densities. So fast a quench leaves more disorder than a real glass has, and the composition may really crystallise or unmix.", "cell": "Number 6 of 6. One cell's values scatter about the glass's.", "atoms_in_the_cell": {"Ga": 8, "S": 30, "Se": 62}, "structure": {"method": "A learned potential's quench, last relaxed in r²SCAN+rVV10 by our DFT code.", "cubic_cell_side_angstrom": 14.184, "positions_angstrom": {"Ga": [[7.82, 11.57, 6.43], [7.52, 13.89, 3.43], [10.52, 0.53, 5.88], [5.45, 0.17, 6.3], [4.92, 11.16, 4.21], [3.68, 8.52, 2.52], [4.59, 0.37, 2.79], [1.95, 2.52, 2.96]], "S": [[6.96, 4.35, 11.42], [8.11, 5.69, 10.38], [8.28, 9.5, 5.65], [7.54, 5.94, 3.49], [3.4, 1.0, 6.83], [12.53, 14.13, 4.92], [2.22, 6.91, 3.2], [12.79, 9.6, 2.73], [12.06, 8.52, 9.84], [4.54, 7.82, 0.48], [5.81, 12.56, 2.56], [0.73, 2.43, 1.05], [11.6, 0.35, 11.61], [0.87, 8.4, 0.01], [13.9, 9.74, 4.44], [11.44, 10.61, 6.74], [2.49, 0.4, 3.48], [2.67, 11.32, 4.18], [4.44, 11.31, 9.18], [4.95, 13.8, 13.62], [3.87, 2.68, 11.96], [6.89, 0.42, 8.05], [5.54, 12.04, 6.24], [10.45, 6.26, 7.75], [12.28, 4.31, 2.49], [11.49, 6.92, 0.63], [6.11, 1.27, 4.39], [1.66, 9.9, 13.12], [0.91, 4.37, 0.43], [4.35, 7.87, 9.34]], "Se": [[9.33, 9.68, 12.15], [11.49, 4.55, 11.42], [14.17, 9.04, 9.72], [2.47, 13.89, 10.61], [9.59, 2.49, 8.87], [9.14, 12.86, 4.86], [0.82, 3.36, 8.06], [9.9, 6.24, 11.57], [8.27, 11.66, 8.78], [4.98, 1.46, 0.7], [10.47, 0.43, 8.28], [10.14, 13.01, 12.19], [7.07, 8.56, 7.24], [12.25, 1.6, 13.33], [4.48, 6.4, 5.9], [8.39, 9.3, 9.04], [2.32, 7.18, 5.36], [5.99, 9.4, 12.0], [12.69, 8.92, 6.13], [7.32, 2.56, 8.02], [10.68, 3.3, 13.31], [0.75, 3.24, 10.48], [10.55, 1.39, 2.8], [8.64, 0.73, 1.59], [11.2, 10.34, 10.86], [4.12, 2.91, 7.62], [12.58, 11.76, 8.29], [8.87, 4.86, 2.0], [8.11, 5.25, 5.46], [0.12, 11.54, 12.85], [0.94, 7.11, 10.84], [3.87, 3.99, 2.32], [5.38, 9.82, 0.04], [11.86, 12.86, 1.36], [12.78, 3.65, 4.49], [6.36, 5.33, 13.32], [4.61, 4.11, 5.53], [10.12, 6.57, 5.59], [0.95, 3.82, 4.76], [0.81, 13.45, 13.97], [9.92, 10.04, 0.25], [3.73, 12.0, 11.16], [12.64, 6.56, 2.45], [6.91, 12.84, 13.61], [5.6, 8.96, 3.81], [3.18, 9.62, 8.58], [9.71, 2.48, 4.74], [2.71, 4.35, 11.02], [3.08, 4.73, 0.22], [13.83, 7.14, 12.73], [0.39, 12.41, 7.29], [2.42, 10.57, 2.13], [7.95, 13.79, 11.67], [9.53, 7.89, 1.09], [12.7, 3.2, 7.86], [4.24, 1.27, 10.33], [14.08, 13.39, 2.0], [11.31, 11.24, 2.97], [14.05, 0.36, 6.41], [7.28, 3.77, 0.69], [12.5, 5.63, 8.06], [4.2, 7.82, 11.52]]}}, "density": {"method": "The volume that VASP's r²SCAN+rVV10 gave after the learned potential's quench.", "known_error": "It was about 4% under the measured density in 32 chalcogenide glasses and films.", "g_per_cm3": 3.73}, "thermal_conductivity": {"method": "Calculated by the harmonic theory of Allen and Feldman, in r²SCAN+rVV10 without spin, by our plane-wave PAW DFT code. That relaxed the cell's atoms again at its volume, to 0.003 eV/Å, and found its force constants by perturbation theory, at 420 eV and Γ. They were interpolated to 4×4×4 wavevectors. The long-ranged forces of the Born charges are left out in this cell, where the filled and empty levels at that k-point, which may be a defect's, lie within 0.5 eV, and the levels there are smeared by 0.05 eV. A mode's diffusivity sums its couplings to the others by the heat flux, and we gave that sum's delta function a Gaussian's standard deviation of 0.41 meV, which is four spacings of the lower half of the modes. The modes have Bose–Einstein statistics, and the structure is frozen at every temperature. Anharmonicity, the long free paths of sound waves, any electrons' heat and a film's interfaces are left out.", "known_error": "It usually reads low, and it failed its check on changes. For about 35 chalcogenide glasses and films at room temperature, it gave a median of about 0.75 of the measured value, and 0.6 to 1.15 for eight in ten. Most bulk selenides read about 0.7, as did Ge₂Sb₂Te₅, the best-measured film, while one laboratory's films and two Te-rich glasses mostly read high. It followed the changes among bulk Ge–Ga–Se glasses, but among like tellurides it did worse than assuming none. Other temperatures are unchecked, and many such glasses soften or crystallise below 600 K.", "at_300_k_w_per_m_k": 0.136, "along_x_y_and_z_at_300_k_w_per_m_k": [0.125, 0.149, 0.134], "by_temperature_w_per_m_k": {"100 K": 0.127, "150 K": 0.132, "200 K": 0.134, "250 K": 0.136, "300 K": 0.136, "400 K": 0.137, "500 K": 0.137, "600 K": 0.137}, "notes_on_the_results": {"cautions": ["It had an imaginary mode of 11.7 cm⁻¹ at Γ, and was pushed along that and relaxed again."]}}, "run_times": ["r²SCAN+rVV10 relaxation, perturbation theory and Allen–Feldman sums in our DFT code (100 atoms): 5,690 s on 16 vCPUs (AMD EPYC)."]}